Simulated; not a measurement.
{"formula": "K3La2PrO6", "space_group": "C2/m", "property": "orbital make-up of the electronic states", "method": {"name": "r²SCAN, with Löwdin's projections of the states", "program": "our DFT code", "known_error": "In our tests on 61 crystals, our DFT code and VASP agreed within 0.05 eV on a centre and 1 point on a share nine times in ten, but another choice of orbitals often changes a share by 10 to 60% of itself, and typically moves a centre by 0.1 eV, or by 0.3 for an early metal's d and 0.7 for a metal's p."}, "notes": ["Our DFT code projects the states on free atoms' orbitals, made orthogonal by Löwdin's method, and our own script averages over energy, so counts and shares are approximate.", "A shell's centre is the mean energy of the middle 80% of its filled states, over all its element's atoms, and its marks are the means around their 10% and 90% points. Its count includes its share of the bonds, so a formally empty shell has one too.", "What a shell has below the lowest energy that is counted, as in the 2s bands of N, O and F, is left out, so its count can be short.", "Energies are from the valence-band top, and states are counted down to −12 eV, or −17 for K 3p. A shell may have gaps between its marks, so its centre is a mean and needn't be a level. Weight in a distant band can pull a mark far out, and the centre too.", "The shares of the highest filled and the lowest empty state are means over any states that are degenerate with them. Those within 0.3 eV can differ, since a flatter band nearby can outweigh that state.", "The rest of the states lies in shells that aren't named, such as most elements' outer s, or in no orbital, as between the atoms. Most metals' empty p shells aren't projected on, so their neighbours' counts and shares take in part of that weight.", "The d shells of La and Pr are wide enough to take in part of the neighbours' states, so their weight in the filled states can be too high.", "The f shell of La is empty in the free atom, so its count is mixed in from other states, and its weight in the filled states depends much on the projection.", "The remaining notes are on the crystal's structure and ground state.", "Pr is calculated as trivalent, with its 4f electrons held in the core, so their moment and levels are left out. Its PAW file is pslibrary's, regenerated with an added f projector that was set by agreement with VASP.", "Pr's filled 4f level can really lie above the anions' bands, and narrow the gap greatly.", "The gap in r²SCAN is usually too narrow, unless a real 4f level lies inside it."], "values": {"filled_shells": {"K 3p": {"electrons_per_atom": 6.0, "centre_eV": -12.29, "lower_mark_eV": -12.6, "upper_mark_eV": -12.2}, "La 5d": {"electrons_per_atom": 1.2, "centre_eV": -1.34, "lower_mark_eV": -1.9, "upper_mark_eV": -0.5}, "La 4f": {"electrons_per_atom": 0.2, "centre_eV": -0.49, "lower_mark_eV": -1.4, "upper_mark_eV": -0.1}, "Pr 5d": {"electrons_per_atom": 1.3, "centre_eV": -1.34, "lower_mark_eV": -1.8, "upper_mark_eV": -0.5}, "O 2p": {"electrons_per_atom": 4.9, "centre_eV": -0.84, "lower_mark_eV": -1.7, "upper_mark_eV": -0.2}}, "shares_within_0.3_eV_of_the_valence_band_top_percent": {"O 2p": 90, "La 4f": 2, "La 5d": 1, "Pr 5d": 1, "the rest": 6}, "shares_within_0.3_eV_of_the_conduction_band_bottom_percent": {"La 5d": 40, "Pr 5d": 26, "O 2p": 8, "La 4f": 2, "the rest": 23}, "shares_of_the_highest_filled_state_percent": {"O 2p": 92, "La 4f": 2, "the rest": 6}, "shares_of_the_lowest_empty_state_percent": {"La 5d": 43, "Pr 5d": 26, "O 2p": 7, "the rest": 24}}, "structure": {"cell": {"a": 6.405, "b": 11.093, "c": 6.586, "beta": 108.91}, "sites": [["K", "2a", 0, 0, 0], ["K", "4g", 0, 0.3336, 0], ["La", "4h", 0, 0.1667, 0.5], ["Pr", "2d", 0, 0.5, 0.5], ["O", "4i", 0.2331, 0, 0.6939], ["O", "8j", 0.2304, 0.3343, 0.694]], "relaxed_in": "r²SCAN", "starting_structure": "a calculated one from the Alexandria database"}, "ground_state": {"method": "r²SCAN", "program": "our DFT code", "energy_above_hull_meV_per_atom": 0, "magnetic_order_without_4f_moments": "none"}, "notes_on_the_results": {"notes": ["The highest energy at which K 3p holds most of the states is −12.13 eV, and the next band begins 9.95 eV above that."]}, "run_times": {"this_property": ["Our DFT code, r²SCAN single point with density of states (12 atoms, 100 k-points, 1,089-point k-mesh for the density of states): 30 s on 16 vCPUs (Intel Xeon)."]}}